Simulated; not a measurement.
{"formula": "YCo2Zn3", "space_group": "Imma", "property": "relaxed structure and formation energy", "method": {"name": "r²SCAN", "program": "dft", "known_error": "On magnetic metals in our tests, it missed measured formation enthalpies by 0.08 eV per atom and volumes by 2% on average. Its competing phases and elements may have used any of our builds. Put on one zero, their energies agreed within 0.13 meV per atom in nine of ten, but about one magnetic run in fifty ended in another state."}, "notes": ["A learned potential took the relaxation's first steps, and DFT finished it. No distortion of lower symmetry was looked for, except any that an order of spins or orbitals brings, so the crystal may be unstable against one.", "The hull is built from a list of measured and predicted phases of these elements, in the same method. Most of those were relaxed by a learned potential and then loosely by DFT, which in a few left the potential's cell as it was.", "In our tests the cohesive energies of 22 transition metals missed by 0.4 eV per atom on average, and a compound carries its elements' errors in proportion.", "The states at the Fermi level are averaged over about 0.1 eV.", "A label such as Zn1 counts that element's sites, in the structure's order.", "The formation energy is relative to hcp Y (ferromagnetic in r²SCAN, unlike the real metal; the moments lower that metal by about 40 meV per Y atom), ferromagnetic fcc Co (lower in r²SCAN than its usual form) and hcp Zn.", "Our list of phases has no other structure of this formula, so none was compared.", "r²SCAN puts the magnetic metals Cr, Fe and Co too low in energy beside many of their compounds, so one that has been made can seem unstable, most of all where that element is among its competing phases. In our tests, the formation energies of CoSb, Co₂P, Zr₂Co, HfCo₂, FeGe, FeSi and Cr₃Si lay about 0.1 to 0.2 eV per atom above measured ones, but those of Pt's alloys with Cr or Fe (CrPt₃, FePt, FePt₃ and Fe₃Pt) lay about as far below.", "r²SCAN can give a metal moments that are too large, or that the real one lacks, and can choose the wrong order."], "caution": "Some of these results are doubtful; see the notes after them.", "structure": {"cell": {"a": 8.181, "b": 8.873, "c": 5.086}, "sites": [["Y", "4e", 0, 0.25, 0.7294], ["Co", "8h", 0, 0.0748, 0.2029], ["Zn", "4c", 0.25, 0.25, 0.25], ["Zn", "8f", 0.2651, 0, 0]], "relaxed_in": "r²SCAN", "before_relaxation": {"source": "a calculated one from the Alexandria database", "space_group": "P6/mmm", "cell": {"a": 5.144, "c": 4.051}, "sites": [["Y", "1a", 0, 0, 0], ["Co", "2c", "1/3", "2/3", 0], ["Zn", "3g", 0.5, 0, 0.5]]}}, "values": {"formation_energy_eV_per_atom": -0.188, "energy_above_hull_meV_per_atom": 83, "cohesive_energy_eV_per_atom": 3.19, "band_gap_eV": 0.0, "states_at_fermi_level_per_eV_per_atom": 0.44, "unenhanced_sommerfeld_coefficient_mJ_per_K2_per_mol_of_atoms": 1.03, "density_g_per_cm3": 7.25, "volume_Å3_per_atom": 15.38, "magnetic_order": "ferromagnetic", "kind_of_order_is_decided_in_this_method": false, "net_moment_μB_per_formula_unit": 2.47, "dimensions_of_bonding": 3, "is_polar": false, "nearest_neighbours_Å": {"Co–Co": 2.45, "Co–Zn": 2.49, "Zn–Zn": 2.56, "Y–Co": 2.87}, "neighbours": {"Y": "6 Co (2 at 2.87, 2 at 2.90 and 2 at 3.10 Å) and 12 Zn at 3.16 to 3.39 Å", "Co": "2 Co at 2.45 and 3.11 Å, 6 Zn (2 at 2.49, 2 at 2.53 and 2 at 2.58 Å) and 3 Y (1 at 2.87, 1 at 2.90 and 1 at 3.10 Å)", "Zn1": "4 Zn at 2.56 Å, 4 Co at 2.58 Å and 4 Y (2 at 3.18 and 2 at 3.35 Å) [icosahedron]", "Zn2": "4 Co (2 at 2.49 and 2 at 2.53 Å), 4 Zn at 2.56 Å and 4 Y (2 at 3.16 and 2 at 3.39 Å)"}, "lowest_mixture_of_other_formulas": [{"formula": "YZn3", "space_group": "Pnma", "share_of_atoms": 0.667, "formation_energy_eV_per_atom": -0.407, "structure_is_from": "the Materials Project"}, {"formula": "Co", "share_of_atoms": 0.333}], "energy_above_that_mixture_meV_per_atom": 83}, "notes_on_the_results": {"notes": ["The crystal's relaxation began in space group P6/mmm with 6 atoms in the primitive cell, and didn't keep that symmetry.", "The magnetic order is undecided, since an order that lay near or below parallel spins in rougher runs has no final run on this structure."]}, "run_times": {"relaxation_and_ground_state": ["The learned potential PET-OMat, first guess at the structure, which DFT may not use (6 atoms): 10 s on 4 vCPUs (Intel Xeon).", "r²SCAN single point, 5 runs (6 atoms): from 7 s (640 k-points, light settings) to 20 s (1,200 k-points, spin-polarised) on 4 vCPUs (AMD EPYC), summing to 58 s.", "r²SCAN single point, 14 runs (spin-polarised): from 11 s (12 atoms, 320 k-points, light settings) to 1.8 min (24 atoms, 432 k-points) on 16 vCPUs, summing to 9.6 min.", "r²SCAN relaxation, 9 runs (spin-polarised): from 12 s (6 atoms, 1,200 k-points, 4 steps) to 2.6 min (24 atoms, 432 k-points, 4 steps) on 16 vCPUs (AMD EPYC), summing to 7.2 min.", "r²SCAN single point, 3 runs (spin-polarised, light settings): from 16 s (12 atoms, 320 k-points) to 41 s (6 atoms, 640 k-points) on 4 vCPUs (AMD EPYC), summing to 75 s.", "r²SCAN single point with band energies (12 atoms, 500 k-points, bands at 374 k-points, spin-polarised): 65 s on 16 vCPUs (AMD EPYC).", "Together these used 4.9 vCPU-hours."]}}